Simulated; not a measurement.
{"formula": "Cu2HfTe3", "space_group": "C2/m", "property": "point defect", "of": {"defect": "Al on Hf's site"}, "method": {"name": "r²SCAN supercell at one k-point, searched from several starting structures in PBEsol, corrected for its size, and set against HSE06's band edges", "program": "VASP 6.6.1, with our DFT code for the band edges and the permittivity, and pydefect 0.10.1 for the correction", "known_error": "Twenty-four acceptors' levels were 0.26 eV from measured ones on average, and mostly too deep; formation energies were 0.5 eV off for Schottky and Frenkel pairs, nearly all in halides, and a like calculation of neutral oxygen vacancies was 0.8 eV off."}, "notes": ["Charges from +1 to −1 were calculated, in a supercell of 48 atoms whose images lie 11.0 Å apart. There, at one mean-value k-point, away from Γ, VASP relaxed eight defect structures with PBEsol, and then, with r²SCAN, the best at each charge that the defect held. A relaxation stops, often at its first step in the second functional, once it is predicted to gain under 4 meV more in the first or 8 meV in the second, and that gain is counted. One that runs out of steps may have up to 50 meV left. The size correction (after Kumagai and Oba) uses a static permittivity of 11 to 22 by axis, from our DFT code's perturbation theory with r²SCAN. That functional gives this crystal a direct gap of only 0.42 eV, so the permittivity is a rough one, from a coarse k-mesh that avoids the points of high symmetry.", "Only the nearest neighbours are listed, so longer bonds may be left out.", "The remaining notes are on the crystal's structure and ground state.", "The ground state's two gaps alone don't show whether spin–orbit coupling has inverted the bands.", "r²SCAN puts Cu's and Ag's filled d levels too high, so such a compound's gap is typically 0.6 to 1.1 eV too narrow, and can close."], "structure": {"cell": {"a": 20.421, "b": 4.079, "c": 7.314, "beta": 98.89}, "sites": [["Cu", "4i", 0.0487, 0, 0.1492], ["Cu", "4i", 0.2859, 0, 0.5752], ["Hf", "4i", 0.3535, 0, 0.9469], ["Te", "4i", 0.0807, 0, 0.8226], ["Te", "4i", 0.2496, 0, 0.2176], ["Te", "4i", 0.4152, 0, 0.6389]], "relaxed_in": "r²SCAN", "starting_structure": "a measured one from the Crystallography Open Database"}, "values": {"host_band_gap_eV": 0.55, "stable_charges": [0, -1], "transition_levels": [{"charges": "0/-1", "above_valence_band_eV": 0.02, "below_conduction_band_eV": 0.53, "kind": "shallow acceptor"}], "formation_energy_with_fermi_level_at_valence_band_top_eV": {"0": 0.77, "-1": 0.79}, "formation_energy_with_fermi_level_in_mid_gap_eV": 0.52, "growth_for_these_energies": {"favours_the_defect": "most", "chemical_potentials_from_elements_at_0_K_eV": {"Al": -1.52, "Hf": -2.98}, "in_equilibrium_with": ["solid CuTe from our own calculations", "solid CuAlTe₂ from the Materials Project"]}}, "ground_state": {"method": "r²SCAN", "program": "our DFT code", "energy_above_hull_meV_per_atom": 0, "magnetic_order": "none"}, "notes_on_the_results": {"notes": ["Aligned by the mean electrostatic potential, HSE06's valence-band top lies 0.30 eV below r²SCAN's, and its conduction-band bottom 0.03 eV above r²SCAN's, whose gap is 0.21 eV with the supercell's settings. These values leave out spin–orbit coupling, which narrows the ground state's gap by 0.10 eV. Unless it is said below, a deep level stays put while those edges move, so its depth changes by that edge's shift.", "The level (0/−1) is shallow: no deeper state of its hole was found by a search that began in PBEsol, and a hydrogen-like model with a calculated band mass of 0.32 free-electron masses binds it by roughly 0.019 eV.", "At a charge of −1, it has 5 Te at 2.63 to 3.22 Å and 3 Cu at 2.69 to 3.08 Å, where Hf had 6 Te at 2.74 to 3.12 Å and 3 Cu at 2.85 to 3.01 Å (of which 1 Te is now 3.28 Å away)."]}, "run_times": {"this_property": ["Our DFT code, r²SCAN single point (12 atoms, 36 k-points): 8 s on 4 vCPUs (AMD EPYC 9R45).", "Our DFT code, HSE06 single point with band energies, 3 runs (12 atoms, 64 k-points): from 3.5 min (bands at 3 k-points) to 6.2 min (bands at 10 k-points) on 16 vCPUs (AMD EPYC), summing to 15 min.", "Our DFT code, HSE06 single point (12 atoms, 64 k-points): 3.0 min on 16 vCPUs (AMD EPYC).", "Our DFT code, r²SCAN single point with band energies (12 atoms, 80 k-points, bands at 4 k-points): 13 s on 4 vCPUs (Intel Xeon 6975P-C).", "Our DFT code, r²SCAN DFPT permittivity and Born charges with their ground state (12 atoms, 36 k-points): 3.2 min on 16 vCPUs (AMD EPYC).", "Our DFT code, r²SCAN DFPT Γ-point phonons with their ground state (12 atoms, 36 k-points): 29 min on 16 vCPUs (Intel Xeon).", "pydefect, finite-size charge corrections, 7 runs: 2 to 3 s each on 4 vCPUs (AMD EPYC), summing to 19 s.", "Its runs, timed or not, include those on the perfect crystal, and any on an element, but not those behind its hull of competing phases."]}}